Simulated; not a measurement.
{"title": "HF turning OH into H₂O, with H₂O as the proton's relay, on hydroxylated monoclinic ZrO₂(-111), with 2.3 terminal OH, 2.3 bridging OH and 2.3 H₂O per nm²", "sort": "an anion's removal by an acid", "process": "chemical etching, by neutral molecules or atoms in a vacuum, with no ions, light or solvent", "equation": "*Zr + *OH + HF(g) + H₂O(g) → *Zr–F + H₂O(g) + H₂O(g)", "notation": "A star marks an atom that is bound to the rest of the solid, a dot a dangling bond, and (g) one molecule or atom in the gas.", "surface": "hydroxylated monoclinic ZrO₂(-111), with 2.3 terminal OH, 2.3 bridging OH and 2.3 H₂O per nm².", "molecules": ["HF, hydrogen fluoride", "H₂O, water"], "series": [{"series": "A molecule parts over two of the surface's atoms (the proton's relay: H₂O; the surface: hydroxylated monoclinic ZrO₂(-111), with 2.3 terminal OH, 2.3 bridging OH and 2.3 H₂O per nm²; the atoms to which its halves are drawn: Zr and OH)", "what_changes": "the etchant", "here": "HF"}, {"series": "A molecule parts over two of the surface's atoms (the etchant: HF; the surface: hydroxylated monoclinic ZrO₂(-111), with 2.3 terminal OH, 2.3 bridging OH and 2.3 H₂O per nm²; the atoms to which its halves are drawn: Zr and OH)", "what_changes": "the proton's relay", "here": "H₂O"}, {"series": "A molecule parts over two of the surface's atoms (the etchant: HF; the proton's relay: H₂O; the atoms to which its halves are drawn: a cation and OH)", "what_changes": "the surface and its site", "here": "hydroxylated monoclinic ZrO₂(-111), with 2.3 terminal OH, 2.3 bridging OH and 2.3 H₂O per nm²; Zr and OH"}], "method": {"slab": "The slab was cut from the bulk crystal, with 3 trilayers, of which the lowest is held. Water was partly split on it, at places that were sought with the learned potential PET-MAD and ranked in r²SCAN+rVV10. Its back has the same ending, which is held too. For this record DFT relaxed all but the 54 held atoms of the slab's 144 (Zr₃₆H₂₄O₈₄), in a periodic cell of 11.97 by 12.18 Å at 114° (1.33 nm²) that is 27.5 Å high. The cell's sides and the held atoms' places were set beforehand, with our DFT code, another plane-wave PAW code.", "dft": "Plane-wave PAW DFT in VASP 6.6.1, with a cutoff of 500 eV, the Γ point alone, Gaussian smearing of 0.01 eV and a dipole correction. Each gas is one molecule in a box, at the same cutoff. The PAW datasets are VASP's F_GW_new, H_GW, O_GW_new and Zr_sv_GW, whose projectors are applied in real space on slabs. Structures were converged on r²SCAN+rVV10's own forces, to 0.03 eV/Å unless a doubt says otherwise, by our optimiser, in which a learned potential only chooses the next point. Each energy is then a single point from a fresh start, with its total moment held at a whole number. Where a closed shell on a slab had orbitals that polarise easily, or a narrow gap, a start with opposed moments was tried too, and a triplet if that won, if the gap was narrow or, in r²SCAN+rVV10, if one atom had filled and empty levels close together. A molecule with a small gap was tried at other total moments. Other methods began from r²SCAN+rVV10's moments, and on a slab kept an open shell's total. The lowest state is given, and that search can miss a lower one. The values in HSE06-D3(BJ), rev-vdW-DF2 and RPBE are such single points on r²SCAN+rVV10's structures, and not those methods' own minima or saddles. RPBE has no dispersion term, so can put a state that dispersion binds, as it does a large adsorbed molecule, far too high. Short launches in RPBE start each run, seed its spins, and print the charges of r²SCAN+rVV10's orbitals, which they then hold still. Their energies and forces, of which VASP can warn, aren't used. HSE06's exact exchange is on VASP's coarser grid (PRECFOCK = Fast), which by an estimate puts about 1% of such cases off by 0.02 to 0.05 eV, or over 10% of a small value.", "search": "Paths were searched with the potential PET-MAD (PET-MAD-S 1.6, learned from r²SCAN without spin), with D3(BJ) added. From 5 choices of reacting atoms it relaxed 191 poses with the bonds half made, tried to climb from 34 of them to saddles, and drove the bonds from 16 other starts, and found 17 paths, repeats included. The choices were of these sorts: over two bonded atoms; over two atoms that aren't bonded. One of the lowest paths was then tried in DFT. A lower path, or another reaction altogether, may exist. Any barrier between the gas and the path's start wasn't searched for in DFT. Beside those counts, a second search from 40 new starts, with another learned potential, offered DFT two further paths. The lowest product was also sought by a second search, from new starts.", "zero_point_terms": "They are harmonic, from the vibrations of 16 atoms at and around the reacting bonds, with all the others held. DFT's are from central differences of 0.03 Å, which soften the turning of an X–H, so that a free H₂'s or HF's reads up to about 200i cm⁻¹. "}, "known_errors": ["This sort of step hasn't been checked against measurements. Where 17 saddles from the same search were set against experiments, mostly for small molecules on silicon and metals, r²SCAN+rVV10's energy from the gas was off by 0.38 eV on average (70% of their mean size), and too low in 16. These checks, and any counts of repeated searches, are from calculations in our DFT code, another code. The quickest 26 of 28 steps that were searched afresh in both codes had the same sort of outcome, though in one a search found only a part of the path. Their r²SCAN+rVV10 barriers and other energies differed by a mean 0.018 eV (under 2%), and by at most 0.05 eV but for two reaction energies (0.13 and 0.28 eV), whose searches probably found different products. The other 2 weren't compared.", "In a random 44 steps with a whole barrier, a harder search from another seed moved that by a mean 0.04 eV (3%), and lowered no highest saddle by over 0.05 eV, but in two it found only a barrier 0.3 or 0.5 eV (5 or 48%) higher. Of eight with a partial or stray path, it lowered one by 1.05 eV (75% of those barriers' mean). Of 11 with no barrier, it gave a saddle in one. ", "Energies are electronic ones, extrapolated to no smearing, with no zero-point, thermal or entropy terms and no spin–orbit coupling. They hold for this slab and coverage, and the slab's size wasn't varied for this case."], "reacting_bonds": {"mechanism_searched": "The molecule's F goes to Zr. Its H goes to OH, which leaves as H₂O. The proton goes by way of H₂O, which takes it and gives up one of its own.", "site_and_mechanism": "over two atoms that aren't bonded", "bonds_to_form": ["Zr115–F145", "O147–H146", "O131–H148"], "bonds_to_break": ["F145–H146", "O147–H148"], "bonds_free_to_break_or_stay": ["O131–Zr105"]}, "outcome": "No barrier was found along this path. DFT followed it downhill to the reacted state. It starts 0.85 eV below the reactants apart, with the gas's nearest atom 2.3 Å from one of the surface's. The gas can also stay whole, as the adsorbed complex, and the barrier from that is unknown. The step's largest rise is from the path's end to the products apart.", "values": [{"quantity": "barrier from the path's start to its end", "definition": "No saddle was found, in r²SCAN+rVV10. The other methods didn't test that.", "eV": {"r²SCAN+rVV10": 0.0}}, {"quantity": "largest rise", "definition": "Each method's own largest rise from one state to a later one, between the reactants and the products, among the states that it calculated. In r²SCAN+rVV10 it's from the path's end to the products apart. In r²SCAN+rVV10 its surface after the step lies 0.23 eV above the lowest product found, so a better way to the gas may need up to that much less.", "eV": {"r²SCAN+rVV10": 1.91, "HSE06-D3(BJ)": 1.8, "rev-vdW-DF2": 1.69, "RPBE": 0.71}, "agreement": "The slab's 3 methods with dispersion span 0.22 eV, or 12% of r²SCAN+rVV10's value.", "zero_point_term_to_add_eV": {"r²SCAN+rVV10": -0.22}}, {"quantity": "adsorption energy", "definition": "The energy of the adsorbed complex less that of the reactants apart. It's negative where the gas binds, before it reacts. Only places near the reacting sites were searched.", "eV": {"r²SCAN+rVV10": -1.75, "HSE06-D3(BJ)": -1.56, "rev-vdW-DF2": -1.56, "RPBE": -0.73}, "agreement": "The slab's 3 methods with dispersion agree on the sign, and span 0.19 eV, or 11% of r²SCAN+rVV10's value. RPBE, without dispersion, has the same sign as r²SCAN+rVV10.", "zero_point_term_to_add_eV": {"r²SCAN+rVV10": 0.14}}, {"quantity": "reaction energy", "definition": "The energy of the products apart less that of the reactants apart. It's negative where the step releases energy. The surface after was relaxed from this path's end, and may not be in its lowest form.", "eV": {"r²SCAN+rVV10": -0.28, "HSE06-D3(BJ)": -0.25, "rev-vdW-DF2": -0.24, "RPBE": -0.45}, "agreement": "The slab's 3 methods with dispersion agree on the sign, and span 0.04 eV, or 14% of r²SCAN+rVV10's value. RPBE, without dispersion, has the same sign as r²SCAN+rVV10.", "zero_point_term_to_add_eV": {"r²SCAN+rVV10": -0.01}}, {"quantity": "reaction energy to the lowest product found", "definition": "The same equation's energy, to the lowest product of a separate search over sites and conformers, which a learned potential proposed and DFT relaxed. No path to that product was calculated. This case's series take this value. Its route or site: over two bonded atoms. In it Zr103 is bonded to F145, O109, O97, O94, O118, O107 and O86; F145 is bonded to Zr103.", "eV": {"r²SCAN+rVV10": -0.51, "HSE06-D3(BJ)": -0.47, "rev-vdW-DF2": -0.47, "RPBE": -0.57}, "agreement": "The slab's 3 methods with dispersion agree on the sign, and span 0.04 eV, or 8% of r²SCAN+rVV10's value. RPBE, without dispersion, has the same sign as r²SCAN+rVV10."}, {"quantity": "reaction energy before anything leaves", "definition": "The energy of the path's end less that of the reactants apart.", "eV": {"r²SCAN+rVV10": -2.19, "HSE06-D3(BJ)": -2.05, "rev-vdW-DF2": -1.93, "RPBE": -1.16}, "agreement": "The slab's 3 methods with dispersion agree on the sign, and span 0.26 eV, or 12% of r²SCAN+rVV10's value. RPBE, without dispersion, has the same sign as r²SCAN+rVV10.", "zero_point_term_to_add_eV": {"r²SCAN+rVV10": 0.21}}, {"quantity": "desorption energy of what leaves", "definition": "The energy of the products apart less that of the path's end. It includes the surface's relaxation afterwards, and no barrier to it was searched for. In r²SCAN+rVV10 its surface after the step lies 0.23 eV above the lowest product found, so a better way to the gas may need up to that much less.", "eV": {"r²SCAN+rVV10": 1.91, "HSE06-D3(BJ)": 1.8, "rev-vdW-DF2": 1.69, "RPBE": 0.71}, "agreement": "The slab's 3 methods with dispersion agree on the sign, and span 0.22 eV, or 12% of r²SCAN+rVV10's value. RPBE, without dispersion, has the same sign as r²SCAN+rVV10.", "zero_point_term_to_add_eV": {"r²SCAN+rVV10": -0.22}}], "notes": ["DFT's first path had no barrier, and ended on the surface, before anything left, at -2.19 eV from the reactants apart in r²SCAN+rVV10. It then tried the proposed paths whose products the potential put lower. That gave a path whose saddles and end reach -1.02 eV, and whose reaction energy, with any further reactions, is -0.51 eV. It was less sound or not clearly better, so this record gives the first. The first's reaction energy, with any further reactions, is -0.28 eV."], "states": {"about": "All of these are r²SCAN+rVV10's, unless a key names another method. An atom's number is its place in the cell, and a bonded neighbour is any atom within about 1.3 times the sum of the covalent radii, which at a saddle can be a mere contact. Energies count from the surface before the step, with any arriving gas far away. Stiff vibrations are the harmonic ones above 1300 cm⁻¹, of the atoms around the reacting bonds alone. A slab's gap and edges are those of the whole thin slab at its k-points, surface states and underside included, so they aren't the material's own. Where a molecule has no bound empty level, its LUMO is a state of its box. The dipole is the whole cell's, and is positive where its positive end is on top. Bader's charges are from VASP's smooth valence density, in basins that critic2 found, and in tests lay up to 0.23 e from those of our DFT code (about 6% of Si's, and 10% of H's). ", "in_order": [{"state": "the surface before the step", "is": "a minimum", "lengths_Å": {"O131–Zr105": 2.11}, "stiff_vibrations_per_cm": [3546, 3795], "bonded_neighbours_Å": {"Zr105": "O110 2.08, O131 2.11, O99 2.13, O108 2.17, O120 2.19, O96 2.19, O87 2.28", "Zr115": "O91 2.00, O110 2.06, O94 2.13, O118 2.17, O125 2.18, O121 2.19", "O131": "H142 0.96, Zr105 2.11"}, "bader_charges_e": {"Zr105": 2.68, "Zr115": 2.67, "O131": -1.33}, "gap_eV": {"r²SCAN+rVV10": 4.48, "HSE06-D3(BJ)": 5.58}, "band_edges_from_the_vacuum_eV": {"r²SCAN+rVV10": {"highest_filled": -6.65, "lowest_empty": -2.17}, "HSE06-D3(BJ)": {"highest_filled": -7.37, "lowest_empty": -1.79}}, "dipole_e_Å": -0.01}, {"state": "the first arriving gas", "is": "a molecule of HF", "lengths_Å": {"F145–H146": 0.92}, "stiff_vibrations_per_cm": [4055], "bonded_neighbours_Å": {"F145": "H146 0.92", "H146": "F145 0.92"}, "bader_charges_e": {"F145": -0.77, "H146": 0.77}, "homo_lumo_gap_eV": {"r²SCAN+rVV10": 9.72, "HSE06-D3(BJ)": 10.73}}, {"state": "the second arriving gas", "is": "a molecule of H₂O", "lengths_Å": {"O147–H148": 0.96}, "stiff_vibrations_per_cm": [1629, 3778, 3882], "bonded_neighbours_Å": {"O147": "H148 0.96, H149 0.96", "H148": "O147 0.96"}, "bader_charges_e": {"O147": -1.25, "H148": 0.62}, "homo_lumo_gap_eV": {"r²SCAN+rVV10": 7.19, "HSE06-D3(BJ)": 7.95}}, {"state": "the adsorbed complex", "is": "a minimum off the path, the lowest that was found with the gas whole, which may lie at another site", "energy_eV": -1.75, "lengths_Å": {"O147–H146": 1.3, "F145–H146": 1.08, "O147–H148": 1.01, "F145–Zr115": 2.27, "H148–O126": 1.64}, "stiff_vibrations_per_cm": [1459, 1536, 1706, 2860, 3629, 3780, 3799], "bonded_neighbours_Å": {"Zr115": "O110 2.06, O91 2.07, O94 2.16, O125 2.20, O121 2.21, O118 2.21, F145 2.27", "O126": "H128 0.99, Zr117 2.27, Zr100 2.29", "F145": "H146 1.08, Zr115 2.27", "H146": "F145 1.08", "O147": "H149 0.97, H148 1.01", "H148": "O147 1.01"}, "bader_charges_e": {"Zr115": 2.72, "O126": -1.39, "F145": -0.79, "H146": 0.72, "O147": -1.27, "H148": 0.67, "sum over the atoms from the gas": -0.02}, "gap_eV": {"r²SCAN+rVV10": 4.47, "HSE06-D3(BJ)": 5.57}, "dipole_e_Å": 0.19}, {"state": "the path's start", "is": "no minimum, but the point from which DFT's free relaxation began, as the potential's search placed it", "energy_eV": -0.85, "lengths_Å": {"Zr115–F145": 4.08, "O147–H146": 1.61, "O131–H148": 3.37, "F145–H146": 0.96, "O147–H148": 0.96, "O131–Zr105": 2.13}}, {"state": "the path's end", "is": "a minimum", "energy_eV": -2.19, "lengths_Å": {"Zr115–F145": 2.04, "O147–H146": 0.99, "O131–H148": 1.02, "F145–H146": 1.64, "O147–H148": 1.54, "O131–Zr105": 2.27}, "stiff_vibrations_per_cm": [1603, 1682, 2656, 3347, 3678, 3784, 3841], "bonded_neighbours_Å": {"Zr105": "O110 2.07, O99 2.11, O108 2.16, O120 2.17, O96 2.18, O87 2.20, O131 2.27", "Zr115": "F145 2.04, O110 2.11, O91 2.12, O94 2.17, O118 2.20, O125 2.22, O121 2.23", "O131": "H142 0.96, H148 1.02, Zr105 2.27", "F145": "Zr115 2.04", "H146": "O147 0.99", "O147": "H149 0.97, H146 0.99", "H148": "O131 1.02"}, "bader_charges_e": {"Zr105": 2.68, "Zr115": 2.74, "O131": -1.34, "F145": -0.77, "H146": 0.7, "O147": -1.33, "H148": 0.69}, "gap_eV": {"r²SCAN+rVV10": 4.45, "HSE06-D3(BJ)": 5.55}, "dipole_e_Å": -0.09}, {"state": "the surface after the step", "is": "a minimum", "lengths_Å": {"Zr115–F145": 1.99}, "stiff_vibrations_per_cm": [3850], "bonded_neighbours_Å": {"Zr105": "O110 2.04, O87 2.09, O120 2.10, O99 2.11, O108 2.16, O96 2.19", "Zr115": "F145 1.99, O91 2.14, O110 2.16, O121 2.21, O94 2.21, O118 2.21, O125 2.22", "F145": "Zr115 1.99"}, "bader_charges_e": {"Zr105": 2.63, "Zr115": 2.74, "F145": -0.75}, "gap_eV": {"r²SCAN+rVV10": 4.43, "HSE06-D3(BJ)": 5.54}, "band_edges_from_the_vacuum_eV": {"r²SCAN+rVV10": {"highest_filled": -6.63, "lowest_empty": -2.2}, "HSE06-D3(BJ)": {"highest_filled": -7.37, "lowest_empty": -1.83}}, "dipole_e_Å": -0.02}, {"state": "the first leaving gas", "is": "a molecule of H₂O", "lengths_Å": {"O131–H148": 0.96}, "stiff_vibrations_per_cm": [1636, 3782, 3886], "bonded_neighbours_Å": {"O131": "H148 0.96, H142 0.96", "H148": "O131 0.96"}, "bader_charges_e": {"O131": -1.24, "H148": 0.62}, "homo_lumo_gap_eV": {"r²SCAN+rVV10": 7.2, "HSE06-D3(BJ)": 7.96}}, {"state": "the second leaving gas", "is": "a molecule of H₂O", "lengths_Å": {"O147–H146": 0.96}, "stiff_vibrations_per_cm": [1636, 3780, 3884], "bonded_neighbours_Å": {"H146": "O147 0.96", "O147": "H149 0.96, H146 0.96"}, "bader_charges_e": {"H146": 0.62, "O147": -1.24}, "homo_lumo_gap_eV": {"r²SCAN+rVV10": 7.2, "HSE06-D3(BJ)": 7.95}}]}, "structures": {"about": "Positions in Å of the reacting groups and the atoms that hold them, with the vacuum along +z. The minima and saddles are r²SCAN+rVV10's. The slab is periodic in its plane, so two bonded atoms may be printed a cell apart.", "the path's start": "O87 -3.99 9.41 12.62; O91 -5.89 6.41 13.70; O94 -8.70 7.32 14.01; O96 -2.39 11.02 14.00; O99 -3.17 7.45 14.24; Zr105 -3.62 9.43 14.86; O108 -4.72 11.30 14.97; O110 -5.63 8.88 14.98; Zr115 -6.91 7.28 15.19; O118 -7.89 5.38 15.54; O120 -1.58 9.09 15.56; O121 -8.03 9.10 15.71; O125 -5.22 6.44 16.26; O131 -3.95 9.14 16.95; H142 -3.12 9.16 17.44; F145 -6.93 6.28 19.14; H146 -6.52 7.07 19.49; O147 -5.83 8.46 19.93; H148 -4.89 8.37 20.09; H149 -5.92 9.14 19.25", "the path's end": "O87 -4.00 9.41 12.65; O91 -5.87 6.44 13.75; O94 -8.68 7.35 14.06; O96 -2.40 11.02 13.99; O99 -3.16 7.46 14.23; Zr105 -3.63 9.43 14.82; O108 -4.72 11.29 15.01; O110 -5.61 8.90 15.13; Zr115 -6.95 7.29 15.36; O118 -7.89 5.30 15.39; O120 -1.62 9.10 15.56; O121 -8.04 9.21 15.67; O125 -5.16 6.31 16.23; O131 -3.76 9.29 17.07; H142 -2.93 9.05 17.50; F145 -7.43 7.16 17.34; H146 -6.44 8.14 18.21; O147 -5.78 8.78 18.56; H148 -4.56 9.02 17.66; H149 -6.22 9.64 18.47"}, "run_times": ["search for the step's paths with the learned potential PET-MAD and D3(BJ) (149 atoms): 3,613 s on 16 vCPUs (AMD EPYC).", "starts for a second search with the learned potential PET-MAD and D3(BJ) (149 atoms): 472 s on 8 vCPUs (AMD EPYC).", "searches for saddles and their ends with a learned potential, and not DFT (149 atoms): 104 s on one shared H100.", "single points on a second search's paths with the learned potential PET-MAD and D3(BJ) (149 atoms): 252 s on 4 vCPUs (Intel Xeon).", "r²SCAN+rVV10 relaxation in VASP, with the learned potential PET-MAD choosing the steps, 15 runs (143 to 149 atoms): 443 to 2,413 s each on 32 vCPUs (AMD EPYC, Intel Xeon).", "r²SCAN+rVV10 single point in VASP, after a rough start in RPBE, 22 runs (143 to 149 atoms): 352 to 875 s each on 32 vCPUs (AMD EPYC, Intel Xeon).", "r²SCAN+rVV10 relaxation of a molecule in VASP, with the learned potential PET-MAD choosing the steps, 6 runs (2 to 3 atoms): 79 to 139 s each on 8 vCPUs (AMD EPYC, Intel Xeon).", "r²SCAN+rVV10 single point of a molecule in VASP, after a rough start in RPBE, 6 runs (2 to 3 atoms): 84 to 109 s each on 8 vCPUs (AMD EPYC, Intel Xeon).", "r²SCAN+rVV10 search for saddles and their ends in VASP, with the learned potential PET-MAD choosing the steps, 2 runs (149 atoms): 7,859 to 16,000 s each on 32 vCPUs (AMD EPYC).", "search for the lowest product with the learned potential PET-MAD and D3(BJ), 2 runs (146 to 149 atoms): 382 to 498 s each on 16 vCPUs (AMD EPYC).", "first guesses at the step's saddles with the learned potential PET-MAD and D3(BJ) (146 atoms): 514 s on 16 vCPUs (AMD EPYC).", "relaxations with a learned potential, and not DFT (143 atoms): 30 s on one shared H100.", "checks of the proposed structures with the learned potential PET-MAD and D3(BJ) (146 atoms): 79 s on 8 vCPUs (AMD EPYC).", "relaxations with the learned potential PET-MAD and D3(BJ) (143 atoms): 103 s on 8 vCPUs (AMD EPYC).", "rev-vdW-DF2 single point in VASP, after a rough start in RPBE, 10 runs (143 to 149 atoms): 264 to 555 s each on 16 vCPUs (AMD EPYC, Intel Xeon).", "RPBE single point in VASP, after a rough start in RPBE, 10 runs (143 to 149 atoms): 244 to 466 s each on 16 vCPUs (AMD EPYC, Intel Xeon).", "HSE06-D3(BJ) single point in VASP, after a rough start in RPBE, 10 runs (143 to 149 atoms): 1,179 to 2,211 s each on 32 vCPUs (AMD EPYC, Intel Xeon).", "rev-vdW-DF2 single point of a molecule in VASP, after a rough start in RPBE, 6 runs (2 to 3 atoms): 34 to 41 s each on 8 vCPUs (AMD EPYC, Intel Xeon).", "RPBE single point of a molecule in VASP, after a rough start in RPBE, 6 runs (2 to 3 atoms): 17 to 20 s each on 8 vCPUs (AMD EPYC, Intel Xeon).", "HSE06-D3(BJ) single point of a molecule in VASP, after a rough start in RPBE, 6 runs (2 to 3 atoms): 24 to 34 s each on 8 vCPUs (AMD EPYC, Intel Xeon).", "r²SCAN+rVV10 force constants by finite differences in VASP, 11 runs (143 to 149 atoms): 2,039 to 15,862 s each on 32 vCPUs (AMD EPYC, Intel Xeon).", "r²SCAN+rVV10 force constants by finite differences in VASP, 6 runs (2 to 3 atoms): 263 to 432 s each on 8 vCPUs (AMD EPYC, Intel Xeon)."]}